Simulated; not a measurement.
{"formula": "NiRh2Se2", "space_group": "Ibam", "property": "relaxed structure and formation energy", "method": {"name": "r²SCAN", "program": "dft", "known_error": "On compounds other than oxides and halides in our tests, it missed measured formation enthalpies by 0.06 eV per atom and volumes by 1.6% on average. Its competing phases and elements may have used any of our builds. Put on one zero, their energies agreed within 0.13 meV per atom in nine of ten, but about one magnetic run in fifty ended in another state."}, "notes": ["A learned potential took the relaxation's first steps, and DFT finished it. No distortion of lower symmetry was looked for, except any that an order of spins or orbitals brings, so the crystal may be unstable against one.", "The hull is built from a list of measured and predicted phases of these elements, in the same method. Most of those were relaxed by a learned potential and then loosely by DFT, which in a few left the potential's cell as it was.", "In our tests the cohesive energies of 22 transition metals missed by 0.4 eV per atom on average, and a compound carries its elements' errors in proportion.", "The states at the Fermi level are averaged over about 0.1 eV.", "The formation energy is relative to ferromagnetic fcc Ni, fcc Rh and trigonal Se.", "Our list of phases has no other structure of this formula, so none was compared."], "values": {"formation_energy_eV_per_atom": -0.274, "energy_above_hull_meV_per_atom": 72, "cohesive_energy_eV_per_atom": 4.39, "band_gap_eV": 0.0, "states_at_fermi_level_per_eV_per_atom": 0.39, "unenhanced_sommerfeld_coefficient_mJ_per_K2_per_mol_of_atoms": 0.91, "density_g_per_cm3": 9.32, "volume_Å3_per_atom": 15.05, "magnetic_order": "none", "dimensions_of_bonding": 3, "is_polar": false, "nearest_neighbours_Å": {"Ni–Se": 2.38, "Rh–Se": 2.39}, "neighbours": {"Ni": "4 Se at 2.38 Å, 2 Ni at 2.43 Å and 4 Rh at 2.82 Å [NiSe₄ tetrahedron, angles 102 to 118°]", "Rh": "5 Se at 2.39 to 2.82 Å, 3 Rh (1 at 2.80 and 2 at 2.86 Å) and 2 Ni at 2.82 Å", "Se": "2 Ni at 2.38 Å and 5 Rh at 2.39 to 2.82 Å"}, "lowest_mixture_of_other_formulas": [{"formula": "Rh3Se4", "space_group": "C2/m", "share_of_atoms": 0.7, "formation_energy_eV_per_atom": -0.495, "structure_is_by_analogy": true}, {"formula": "Ni4Rh", "space_group": "I4/m", "share_of_atoms": 0.25, "formation_energy_eV_per_atom": -0.002, "structure_is_from": "Alexandria"}, {"formula": "Rh", "share_of_atoms": 0.05}], "energy_above_that_mixture_meV_per_atom": 72}, "structure": {"cell": {"a": 6.013, "b": 10.298, "c": 4.861}, "sites": [["Ni", "4a", 0, 0, 0.25], ["Rh", "8j", 0.1249, 0.385, 0], ["Se", "8j", 0.2305, 0.1454, 0]], "relaxed_in": "r²SCAN", "before_relaxation": {"source": "a calculated one from the Alexandria database", "space_group": "Ibam", "cell": {"a": 6.062, "b": 10.396, "c": 4.903}, "sites": [["Ni", "4a", 0, 0, 0.25], ["Rh", "8j", 0.1267, 0.3864, 0], ["Se", "8j", 0.2304, 0.147, 0]]}}, "notes_on_the_results": {"notes": ["Through its 4 Se, Ni shares edges with 2 Ni and 4 Rh, and corners with 12 Rh. Through its 5 Se, Rh shares edges with 2 Ni and 7 Rh, and corners with 6 Ni and 6 Rh (Rh–Se–Rh 112 to 176°).", "No lower state came from starting with parallel or opposed spins."]}, "run_times": {"relaxation_and_ground_state": ["The learned potential PET-OMat, first guess at the structure, which DFT may not use (10 atoms): 13 s on 4 vCPUs (AMD EPYC).", "r²SCAN single point, 8 runs (10 atoms): from 13 s (72 k-points, spin-polarised) to 32 s (300 k-points, spin-polarised, light settings) on 4 vCPUs (AMD EPYC), summing to 2.9 min.", "r²SCAN single point, 4 runs (20 atoms, spin-polarised, light settings): from 21 s (150 k-points) to 52 s (192 k-points) on 16 vCPUs (AMD EPYC), summing to 2.0 min.", "r²SCAN relaxation (10 atoms, 256 k-points, 5 steps): 11 s on 16 vCPUs (AMD EPYC).", "r²SCAN single point with band energies (10 atoms, 300 k-points, bands at 270 k-points): 15 s on 16 vCPUs (AMD EPYC).", "Together these used 52 vCPU-minutes."]}}